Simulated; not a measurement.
{"formula": "Rb3ScSb2", "space_group": "Ibam", "property": "relaxed structure and formation energy", "method": {"name": "r²SCAN+rVV10", "program": "dft"}, "notes": ["A learned potential took the relaxation's first steps, and DFT finished it. No distortion of lower symmetry was looked for, except any that an order of spins or orbitals brings, so the crystal may be unstable against one.", "The values with spin–orbit coupling rest on a further run, with no atom moved. All the others leave it out.", "The hull is built from a list of measured and predicted phases of these elements, in the same method. Most of those were relaxed by a learned potential and then loosely by DFT, which in a few left the potential's cell as it was.", "In our tests the cohesive energies of 22 transition metals missed by 0.4 eV per atom on average, and a compound carries its elements' errors in proportion.", "A label such as Rb1 counts that element's sites, in the structure's order.", "The formation energy is relative to bcc Rb, hcp Sc (ferromagnetic in r²SCAN+rVV10, unlike the real metal; the moments lower that metal by about 40 meV per Sc atom) and rhombohedral Sb.", "Our list of phases has no other structure of this formula, so none was compared.", "Without spin–orbit coupling, a narrow gap in r²SCAN+rVV10 of a compound of Sb, Te, Hg or Tl can be too wide as well as too narrow."], "structure": {"cell": {"a": 8.652, "b": 16.106, "c": 7.367}, "sites": [["Rb", "4a", 0, 0, 0.25], ["Rb", "8j", 0.2131, 0.318, 0], ["Sc", "4b", 0.5, 0, 0.25], ["Sb", "8j", 0.1855, 0.5957, 0]], "relaxed_in": "r²SCAN+rVV10", "before_relaxation": {"source": "a guess, made by putting other elements into another crystal's structure, and relaxing or resizing it with learned potentials", "space_group": "Ibam", "cell": {"a": 8.621, "b": 16.2, "c": 7.387}, "sites": [["Rb", "4a", 0, 0, 0.25], ["Rb", "8j", 0.2179, 0.3192, 0], ["Sc", "4b", 0.5, 0, 0.25], ["Sb", "8j", 0.186, 0.597, 0]]}}, "values": {"formation_energy_eV_per_atom": -0.756, "energy_above_hull_meV_per_atom": 0, "cohesive_energy_eV_per_atom": 2.81, "band_gap_eV": 1.13, "gap_is_direct": true, "least_direct_gap_eV": 1.13, "density_g_per_cm3": 3.53, "volume_Å3_per_atom": 42.77, "magnetic_order": "none", "formation_energy_with_spin_orbit_eV_per_atom": -0.756, "band_gap_with_spin_orbit_eV": 1.11, "least_direct_gap_with_spin_orbit_eV": 1.11, "dimensions_of_bonding": 3, "is_polar": false, "nearest_neighbours_Å": {"Sc–Sb": 2.89, "Rb–Sb": 3.63}, "neighbours": {"Rb1": "4 Sb at 3.63 Å and 6 Rb (2 at 3.68 and 4 at 4.26 Å)", "Rb2": "4 Sb (1 at 3.69, 1 at 3.72 and 2 at 3.94 Å), 2 Sc at 3.92 Å and 4 Rb (2 at 4.26 and 2 at 4.33 Å) [1 more Sb at 4.48 Å]", "Sc": "4 Sb at 2.89 Å, 2 Sc at 3.68 Å and 4 Rb at 3.92 Å", "Sb": "2 Sc at 2.89 Å (79° apart) and 6 Rb at 3.63 to 3.94 Å [1 more Rb at 4.48 Å]"}, "lowest_mixture_of_other_formulas": [{"formula": "Rb3Sb", "space_group": "Fm-3m", "share_of_atoms": 0.667, "formation_energy_eV_per_atom": -0.517, "structure_is_from": "the Materials Project"}, {"formula": "ScSb", "space_group": "Fm-3m", "share_of_atoms": 0.333, "formation_energy_eV_per_atom": -1.13, "structure_is_from": "the Materials Project"}], "energy_above_that_mixture_meV_per_atom": -34}, "notes_on_the_results": {"notes": ["The relaxed crystal is itself among the listed phases, one built by analogy with a form of K₃ScSb₂.", "No moments survive from a start with parallel spins.", "The band gap is direct, at Γ."], "on_the_method": {"known_error": "On compounds with a large volume per atom in our tests, it missed measured formation enthalpies by 0.06 eV per atom and volumes by 1.7% on average. Its competing phases and elements may have used any of our builds. Put on one zero, their energies agreed within 0.13 meV per atom in nine of ten, but about one magnetic run in fifty ended in another state."}}, "run_times": {"relaxation_and_ground_state": ["The learned potential PET-MAD, first guess at the structure, which DFT may not use (12 atoms): 13 s on 4 vCPUs (AMD EPYC).", "r²SCAN+rVV10 single point, 2 runs (12 atoms): 13 s (16 k-points) and 37 s (3×3×3 k-mesh, spin-polarised) on 4 vCPUs (Intel Xeon).", "r²SCAN+rVV10 relaxation, 2 runs (12 atoms): 7 s (3×3×3 k-mesh, 6 steps) and 7 s (75 k-points, 2 steps) on 16 vCPUs (AMD EPYC).", "r²SCAN+rVV10 single point with band energies (12 atoms, 3×3×3 k-mesh, bands at 46 k-points): 8 s on 16 vCPUs (AMD EPYC).", "r²SCAN+rVV10 single point with band energies (12 atoms, 3×3×3 k-mesh, bands at 4 k-points): 17 s on 4 vCPUs (Intel Xeon).", "r²SCAN+rVV10+SOC single point with band energies (12 atoms, 16 k-points, bands at 7 k-points): 10 s on 16 vCPUs (Intel Xeon).", "Together these used 14 vCPU-minutes."]}}